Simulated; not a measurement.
{"material": "amorphous Al₀.₅Ca₀.₅O₀.₇₆N₀.₃₃ on GaN", "family": "amorphous insulators on GaN and silicon carbide", "design": {"channel": "GaN", "host": "Ca", "guest": "Al", "share": 0.5, "nitrogen": 0.3}, "what": "one periodic stack of amorphous Al₀.₅Ca₀.₅O₀.₇₆N₀.₃₃ and GaN(0001), with two interfaces", "formula": "Al31Ca31Ga120H18N143O52", "method": "Quenched from the melt with the learned potential PET-MAD, and partly relaxed in r²SCAN with the channel's inner planes held. The barriers use this stack's line-up, HSE06 edges for the channel, and dielectric-dependent PBE0 edges for the vibrating glass. The channel is two mirrored halves, whose backs are capped with hydrogen and face each other across a gap.", "check_against_measurements": {"summary": "Barriers for holes were compared with 18 photoemission values from three groups, mostly of simple oxides on GaN. A change of insulator within one group's values was 0.63 eV off, against 1.03 eV for predicting no change, but among the metal oxides alone it was hardly better than predicting no change. Barriers for electrons failed the same check (1.6 eV off, no better than no change), and oxynitrides, the interface's own dipole and the other properties are unchecked.", "properties": {"barrier for holes": {"bar": "missed, with an error in a change of 0.63 eV, where 0.5 was allowed and predicting no change gives 1.03", "least_change_taken_as_resolved": "0.65 eV"}}, "failed": {"barrier for electrons": "an error in a change of 1.63 eV, against a bar of 0.50 and 1.60 for predicting no change"}}, "known_limit": "Against 12 measured cases on GaN and SiC, ten of this method's conduction edges were within about 0.8 eV, as often high as low. MgO's was about 3 eV too low, and that of an oxide of Al and Ti 1.5 eV too high. So a change in the barrier for electrons between insulators was no better than predicting none.", "caveats": ["By our own rule, a cell is partly crystallised if its cations' strongest Bragg peak is over half a perfect crystal's. Glassy ones have 0.15 to 0.4 of it, and some lie between.", "The hybrid's gaps of these glasses can miss those of real films by about 2 eV either way. Silica's is 9.9 eV against a measured 8.9 (Afanas'ev and Stesmans, 2000), and MgO's barriers on GaN are 2.3 eV for holes and 0.1 for electrons, against a measured 1.2 and 2.8 (Supardan and colleagues, 2019)."], "against_photoemission": "This very pair wasn't compared. In the check's Al₂O₃ on GaN, the insulator's conduction edge over the channel's valence edge is 0.13 eV above the median of 3 series of measurements (whose values span 0.8 eV), and the barrier for holes is within 0.1 eV of the median of 2 series of measurements (whose values span 0.8 eV). In the check's Al₀.₆₄Ti₀.₃₆O₁.₆₈ on GaN, the insulator's conduction edge over the channel's valence edge is 1.55 eV above one group's measured value, and the barrier for holes is 0.66 eV above one group's measured value. Nitrogen moves the valence edge, and this design may miss by another amount.", "quench_ps": 13.8, "partly_crystallised": false, "strongest_bragg_peak_of_the_cations": 0.213, "barriers_ev": {"electrons": 1.236, "holes": -0.039}, "r2scan_gap_at_one_k_point_ev": 0.948, "largest_force_left_ev_angstrom": 0.133, "structure_from_learned_potential": {"lattice_angstrom": [[9.567, 5.524, 0.0], [-9.567, 5.524, 0.0], [0.0, 0.0, 48.758]], "sites_fractional": [["Ga", 0.0066, 0.5069, 0.5758], ["Ga", 0.1756, 0.8359, 0.5781], ["Ga", 0.005, 0.0049, 0.5754], ["Ga", 0.171, 0.3349, 0.5732], ["Ga", 0.3379, 0.6685, 0.5736], ["Ga", 0.3376, 0.169, 0.5792], ["Ga", 0.5087, 0.504, 0.5723], ["Ga", 0.6717, 0.8364, 0.5772], ["Ga", 0.5058, 0.0062, 0.5765], ["Ga", 0.6741, 0.3452, 0.5746], ["Ga", 0.8406, 0.671, 0.5749], ["Ga", 0.8353, 0.1727, 0.5754], ["N", 0.1719, 0.6701, 0.5623], ["N", 0.338, 0.0035, 0.5633], ["N", 0.1735, 0.17, 0.562], ["N", 0.3376, 0.5025, 0.561], ["N", 0.5058, 0.8375, 0.5637], ["N", 0.5014, 0.3326, 0.5623], ["N", 0.6757, 0.6746, 0.562], ["N", 0.8346, 0.0035, 0.5625], ["N", 0.6698, 0.1734, 0.5627], ["N", 0.8433, 0.507, 0.5613], ["N", 0.0093, 0.8382, 0.5632], ["N", 0.0044, 0.339, 0.5631], ["Ga", 0.1667, 0.6676, 0.5222], ["Ga", 0.3335, 0.0006, 0.5232], ["Ga", 0.1682, 0.1664, 0.5223], ["Ga", 0.3336, 0.5002, 0.5213], ["Ga", 0.5016, 0.8347, 0.5226], ["Ga", 0.499, 0.3314, 0.5223], ["Ga", 0.6687, 0.6688, 0.522], ["Ga", 0.8334, 0.0001, 0.5225], ["Ga", 0.6667, 0.1672, 0.5224], ["Ga", 0.8347, 0.501, 0.5217], ["Ga", 0.002, 0.8342, 0.5228], ["Ga", 0.0001, 0.3341, 0.5222], ["N", 0.0, 0.5, 0.5091], ["N", 0.1667, 0.8333, 0.5091], ["N", 0.0, 0.0, 0.5091], ["N", 0.1667, 0.3333, 0.5091], ["N", 0.3333, 0.6667, 0.5091], ["N", 0.3333, 0.1667, 0.5091], ["N", 0.5, 0.5, 0.5091], ["N", 0.6667, 0.8333, 0.5091], ["N", 0.5, 0.0, 0.5091], ["N", 0.6667, 0.3333, 0.5091], ["N", 0.8333, 0.6667, 0.5091], ["N", 0.8333, 0.1667, 0.5091], ["Ga", 0.0, 0.5, 0.4689], ["Ga", 0.1667, 0.8333, 0.4689], ["Ga", 0.0, 0.0, 0.4689], ["Ga", 0.1667, 0.3333, 0.4689], ["Ga", 0.3333, 0.6667, 0.4689], ["Ga", 0.3333, 0.1667, 0.4689], ["Ga", 0.5, 0.5, 0.4689], ["Ga", 0.6667, 0.8333, 0.4689], ["Ga", 0.5, 0.0, 0.4689], ["Ga", 0.6667, 0.3333, 0.4689], ["Ga", 0.8333, 0.6667, 0.4689], ["Ga", 0.8333, 0.1667, 0.4689], ["N", 0.1667, 0.6667, 0.4558], ["N", 0.3333, 1.0, 0.4558], ["N", 0.1667, 0.1667, 0.4558], ["N", 0.3333, 0.5, 0.4558], ["N", 0.5, 0.8333, 0.4558], ["N", 0.5, 0.3333, 0.4558], ["N", 0.6667, 0.6667, 0.4558], ["N", 0.8333, 1.0, 0.4558], ["N", 0.6667, 0.1667, 0.4558], ["N", 0.8333, 0.5, 0.4558], ["N", 0.0, 0.8333, 0.4558], ["N", 1.0, 0.3333, 0.4558], ["Ga", 0.1667, 0.6667, 0.4156], ["Ga", 0.3333, 1.0, 0.4156], ["Ga", 0.1667, 0.1667, 0.4156], ["Ga", 0.3333, 0.5, 0.4156], ["Ga", 0.5, 0.8333, 0.4156], ["Ga", 0.5, 0.3333, 0.4156], ["Ga", 0.6667, 0.6667, 0.4156], ["Ga", 0.8333, 1.0, 0.4156], ["Ga", 0.6667, 0.1667, 0.4156], ["Ga", 0.8333, 0.5, 0.4156], ["Ga", 0.0, 0.8333, 0.4156], ["Ga", 1.0, 0.3333, 0.4156], ["N", 0.0, 0.5, 0.4025], ["N", 0.1667, 0.8333, 0.4025], ["N", 0.0, 0.0, 0.4025], ["N", 0.1667, 0.3333, 0.4025], ["N", 0.3333, 0.6667, 0.4025], ["N", 0.3333, 0.1667, 0.4025], ["N", 0.5, 0.5, 0.4025], ["N", 0.6667, 0.8333, 0.4025], ["N", 0.5, 0.0, 0.4025], ["N", 0.6667, 0.3333, 0.4025], ["N", 0.8333, 0.6667, 0.4025], ["N", 0.8333, 0.1667, 0.4025], ["Ga", 0.0, 0.5, 0.3624], ["Ga", 0.1667, 0.8333, 0.3624], ["Ga", 0.0, 0.0, 0.3624], ["Ga", 0.1667, 0.3333, 0.3624], ["Ga", 0.3333, 0.6667, 0.3624], ["Ga", 0.3333, 0.1667, 0.3624], ["Ga", 0.5, 0.5, 0.3624], ["Ga", 0.6667, 0.8333, 0.3624], ["Ga", 0.5, 0.0, 0.3624], ["Ga", 0.6667, 0.3333, 0.3624], ["Ga", 0.8333, 0.6667, 0.3624], ["Ga", 0.8333, 0.1667, 0.3624], ["N", 0.1667, 0.6667, 0.3493], ["N", 0.3333, 1.0, 0.3493], ["N", 0.1667, 0.1667, 0.3493], ["N", 0.3333, 0.5, 0.3493], ["N", 0.5, 0.8333, 0.3493], ["N", 0.5, 0.3333, 0.3493], ["N", 0.6667, 0.6667, 0.3493], ["N", 0.8333, 1.0, 0.3493], ["N", 0.6667, 0.1667, 0.3493], ["N", 0.8333, 0.5, 0.3493], ["N", 0.0, 0.8333, 0.3493], ["N", 1.0, 0.3333, 0.3493], ["H", 0.3333, 1.0, 0.3283], ["H", 0.1667, 0.1667, 0.3283], ["H", 0.3333, 0.5, 0.3283], ["H", 0.5, 0.8333, 0.3283], ["H", 0.6667, 0.6667, 0.3283], ["H", 0.6667, 0.1667, 0.3283], ["H", 0.8333, 0.5, 0.3283], ["H", 0.0, 0.8333, 0.3283], ["H", 1.0, 0.3333, 0.3283], ["Ga", 0.9961, 0.4945, 0.0003], ["Ga", 0.1658, 0.8354, 0.0072], ["Ga", 0.0032, 0.0058, 0.994], ["Ga", 0.1687, 0.3296, 0.9983], ["Ga", 0.3354, 0.6631, 0.0071], ["Ga", 0.331, 0.1704, 0.9979], ["Ga", 0.5005, 0.4961, 0.0011], ["Ga", 0.6688, 0.8261, 0.9988], ["Ga", 0.5095, 0.0024, 0.0014], ["Ga", 0.6635, 0.3333, 0.9975], ["Ga", 0.8342, 0.6646, 0.9992], ["Ga", 0.8373, 0.1685, 0.0023], ["N", 0.1661, 0.6648, 0.012], ["N", 0.3377, 0.9988, 0.0125], ["N", 0.1633, 0.1632, 0.0134], ["N", 0.3329, 0.4967, 0.014], ["N", 0.503, 0.831, 0.0128], ["N", 0.4999, 0.3297, 0.0135], ["N", 0.6685, 0.6646, 0.014], ["N", 0.8323, 0.9969, 0.0117], ["N", 0.6704, 0.1704, 0.0139], ["N", 0.8336, 0.4977, 0.0132], ["N", 0.9994, 0.8359, 0.0124], ["N", 0.0036, 0.3353, 0.0138], ["Ga", 0.1649, 0.6648, 0.0547], ["Ga", 0.3359, 0.0031, 0.0536], ["Ga", 0.1656, 0.1654, 0.0525], ["Ga", 0.333, 0.4964, 0.0542], ["Ga", 0.5031, 0.835, 0.0539], ["Ga", 0.5004, 0.3323, 0.053], ["Ga", 0.6669, 0.6664, 0.0533], ["Ga", 0.8343, 0.9993, 0.0523], ["Ga", 0.6683, 0.1691, 0.0535], ["Ga", 0.8321, 0.4991, 0.0529], ["Ga", 0.9969, 0.8345, 0.0533], ["Ga", 0.0012, 0.3334, 0.0535], ["N", 0.0, 0.5, 0.0664], ["N", 0.1667, 0.8333, 0.0664], ["N", 0.0, 0.0, 0.0664], ["N", 0.1667, 0.3333, 0.0664], ["N", 0.3333, 0.6667, 0.0664], ["N", 0.3333, 0.1667, 0.0664], ["N", 0.5, 0.5, 0.0664], ["N", 0.6667, 0.8333, 0.0664], ["N", 0.5, 0.0, 0.0664], ["N", 0.6667, 0.3333, 0.0664], ["N", 0.8333, 0.6667, 0.0664], ["N", 0.8333, 0.1667, 0.0664], ["Ga", 0.0, 0.5, 0.1065], ["Ga", 0.1667, 0.8333, 0.1065], ["Ga", 0.0, 0.0, 0.1065], ["Ga", 0.1667, 0.3333, 0.1065], ["Ga", 0.3333, 0.6667, 0.1065], ["Ga", 0.3333, 0.1667, 0.1065], ["Ga", 0.5, 0.5, 0.1065], ["Ga", 0.6667, 0.8333, 0.1065], ["Ga", 0.5, 0.0, 0.1065], ["Ga", 0.6667, 0.3333, 0.1065], ["Ga", 0.8333, 0.6667, 0.1065], ["Ga", 0.8333, 0.1667, 0.1065], ["N", 0.1667, 0.6667, 0.1197], ["N", 0.3333, 1.0, 0.1197], ["N", 0.1667, 0.1667, 0.1197], ["N", 0.3333, 0.5, 0.1197], ["N", 0.5, 0.8333, 0.1197], ["N", 0.5, 0.3333, 0.1197], ["N", 0.6667, 0.6667, 0.1197], ["N", 0.8333, 1.0, 0.1197], ["N", 0.6667, 0.1667, 0.1197], ["N", 0.8333, 0.5, 0.1197], ["N", 0.0, 0.8333, 0.1197], ["N", 1.0, 0.3333, 0.1197], ["Ga", 0.1667, 0.6667, 0.1598], ["Ga", 0.3333, 1.0, 0.1598], ["Ga", 0.1667, 0.1667, 0.1598], ["Ga", 0.3333, 0.5, 0.1598], ["Ga", 0.5, 0.8333, 0.1598], ["Ga", 0.5, 0.3333, 0.1598], ["Ga", 0.6667, 0.6667, 0.1598], ["Ga", 0.8333, 1.0, 0.1598], ["Ga", 0.6667, 0.1667, 0.1598], ["Ga", 0.8333, 0.5, 0.1598], ["Ga", 0.0, 0.8333, 0.1598], ["Ga", 1.0, 0.3333, 0.1598], ["N", 0.0, 0.5, 0.1729], ["N", 0.1667, 0.8333, 0.1729], ["N", 0.0, 0.0, 0.1729], ["N", 0.1667, 0.3333, 0.1729], ["N", 0.3333, 0.6667, 0.1729], ["N", 0.3333, 0.1667, 0.1729], ["N", 0.5, 0.5, 0.1729], ["N", 0.6667, 0.8333, 0.1729], ["N", 0.5, 0.0, 0.1729], ["N", 0.6667, 0.3333, 0.1729], ["N", 0.8333, 0.6667, 0.1729], ["N", 0.8333, 0.1667, 0.1729], ["Ga", 0.0, 0.5, 0.2131], ["Ga", 0.1667, 0.8333, 0.2131], ["Ga", 0.0, 0.0, 0.2131], ["Ga", 0.1667, 0.3333, 0.2131], ["Ga", 0.3333, 0.6667, 0.2131], ["Ga", 0.3333, 0.1667, 0.2131], ["Ga", 0.5, 0.5, 0.2131], ["Ga", 0.6667, 0.8333, 0.2131], ["Ga", 0.5, 0.0, 0.2131], ["Ga", 0.6667, 0.3333, 0.2131], ["Ga", 0.8333, 0.6667, 0.2131], ["Ga", 0.8333, 0.1667, 0.2131], ["N", 0.1667, 0.6667, 0.2262], ["N", 0.3333, 1.0, 0.2262], ["N", 0.1667, 0.1667, 0.2262], ["N", 0.3333, 0.5, 0.2262], ["N", 0.5, 0.8333, 0.2262], ["N", 0.5, 0.3333, 0.2262], ["N", 0.6667, 0.6667, 0.2262], ["N", 0.8333, 1.0, 0.2262], ["N", 0.6667, 0.1667, 0.2262], ["N", 0.8333, 0.5, 0.2262], ["N", 0.0, 0.8333, 0.2262], ["N", 1.0, 0.3333, 0.2262], ["H", 0.3333, 1.0, 0.2471], ["H", 0.1667, 0.1667, 0.2471], ["H", 0.3333, 0.5, 0.2471], ["H", 0.5, 0.8333, 0.2471], ["H", 0.6667, 0.6667, 0.2471], ["H", 0.6667, 0.1667, 0.2471], ["H", 0.8333, 0.5, 0.2471], ["H", 0.0, 0.8333, 0.2471], ["H", 1.0, 0.3333, 0.2471], ["O", 0.8178, 0.0738, 0.7901], ["Ca", 0.3772, 0.755, 0.8461], ["O", 0.8502, 0.6297, 0.6639], ["Al", 0.209, 0.0776, 0.8824], ["Al", 0.7744, 0.1305, 0.7052], ["O", 0.506, 0.5055, 0.9642], ["Ca", 0.0277, 0.7065, 0.8471], ["O", 0.3881, 0.0439, 0.7188], ["N", 0.2615, 0.1468, 0.847], ["N", 0.7382, 0.6071, 0.8593], ["Ca", 0.7939, 0.9937, 0.9385], ["Al", 0.3498, 0.4962, 0.6222], ["O", 0.8469, 0.6651, 0.6129], ["O", 0.5028, 0.0173, 0.6148], ["Ca", 0.3417, 0.303, 0.6811], ["Al", 0.6658, 0.8198, 0.7146], ["Ca", 0.1824, 0.3455, 0.8787], ["N", 0.5121, 0.7597, 0.6912], ["Ca", 0.852, 0.7685, 0.7522], ["O", 0.8415, 0.1901, 0.9629], ["Ca", 0.9813, 0.3163, 0.6488], ["O", 0.6263, 0.3404, 0.8832], ["O", 0.165, 0.7925, 0.9312], ["Ca", 0.6761, 0.0217, 0.8277], ["Ca", 0.4518, 0.3509, 0.855], ["Ca", 0.7267, 0.3908, 0.8353], ["Al", 0.487, 0.114, 0.6894], ["N", 0.0407, 0.7478, 0.7161], ["Ca", 0.1793, 0.9955, 0.7346], ["O", 0.0199, 0.5315, 0.6162], ["Ca", 0.0171, 0.8472, 0.6348], ["Ca", 0.5065, 0.1443, 0.7583], ["Ca", 0.2908, 0.8111, 0.7008], ["O", 0.3181, 0.6333, 0.6123], ["Ca", 0.5714, 0.9171, 0.6535], ["Al", 0.1275, 0.8594, 0.796], ["O", 0.4862, 0.9821, 0.8486], ["Al", 0.6597, 0.6392, 0.9502], ["O", 0.8327, 0.3884, 0.6541], ["O", 0.2548, 0.0189, 0.7814], ["O", 0.3963, 0.5014, 0.6567], ["Al", 0.4314, 0.787, 0.7697], ["Ca", 0.6287, 0.2243, 0.6388], ["O", 0.9984, 0.9153, 0.6771], ["Al", 0.0081, 0.3297, 0.9489], ["O", 0.6399, 0.1052, 0.6826], ["O", 0.5412, 0.0169, 0.964], ["Ca", 0.9391, 0.2949, 0.807], ["N", 0.1994, 0.8251, 0.6174], ["O", 0.2764, 0.4595, 0.7063], ["O", 0.6901, 0.8559, 0.6169], ["O", 0.1108, 0.1624, 0.7125], ["O", 0.81, 0.2444, 0.8467], ["O", 0.9324, 0.5111, 0.8145], ["Ca", 0.8869, 0.8694, 0.8534], ["Al", 0.349, 0.4991, 0.8201], ["O", 0.2112, 0.7919, 0.8172], ["Ca", 0.4165, 0.5429, 0.7449], ["N", 0.396, 0.654, 0.7981], ["Al", 0.8532, 0.5189, 0.6302], ["Al", 0.3584, 0.5998, 0.6801], ["O", 0.6957, 0.1234, 0.9164], ["Ca", 0.3867, 0.053, 0.8199], ["N", 0.398, 0.5338, 0.8585], ["Al", 0.1671, 0.1745, 0.9444], ["O", 0.1906, 0.7042, 0.8784], ["O", 0.0245, 0.3553, 0.9126], ["N", 0.7224, 0.1603, 0.7413], ["Al", 0.8832, 0.5502, 0.7827], ["O", 0.4672, 0.3713, 0.7546], ["Al", 0.8301, 0.4947, 0.9482], ["N", 0.9437, 0.4788, 0.7563], ["O", 0.3822, 0.9914, 0.6637], ["N", 0.8321, 0.0025, 0.7136], ["O", 0.9856, 0.4802, 0.9604], ["O", 0.7306, 0.5643, 0.7825], ["Ca", 0.4608, 0.3409, 0.9324], ["O", 0.0383, 0.2754, 0.7501], ["Al", 0.8989, 0.3155, 0.7409], ["O", 0.6659, 0.7977, 0.9607], ["O", 0.5401, 0.2876, 0.6814], ["Ca", 0.1378, 0.1248, 0.8048], ["Al", 0.1057, 0.3262, 0.7138], ["Ca", 0.9795, 0.8242, 0.9318], ["Al", 0.1647, 0.1713, 0.6263], ["Al", 0.9132, 0.7501, 0.6925], ["N", 0.3165, 0.1471, 0.619], ["N", 0.6745, 0.3301, 0.9581], ["O", 0.8409, 0.0503, 0.6597], ["N", 0.9407, 0.3115, 0.7024], ["O", 0.1244, 0.1993, 0.6606], ["N", 0.6584, 0.82, 0.8439], ["Ca", 0.5405, 0.1038, 0.8841], ["Al", 0.3408, 0.9967, 0.6283], ["O", 0.7555, 0.7177, 0.7104], ["N", 0.0584, 0.8861, 0.8844], ["N", 0.3153, 0.1623, 0.9607], ["N", 0.8247, 0.6471, 0.9612], ["O", 0.8303, 0.1674, 0.6133], ["Ca", 0.6356, 0.7198, 0.8005], ["Al", 0.5563, 0.4089, 0.7853], ["Ca", 0.1662, 0.592, 0.7923], ["O", 0.6422, 0.5828, 0.9156], ["O", 0.869, 0.5235, 0.9116], ["O", 0.2331, 0.6384, 0.6638], ["Al", 0.9765, 0.0591, 0.6821], ["Al", 0.8444, 0.0214, 0.6242], ["Al", 0.0793, 0.6595, 0.7431], ["O", 0.5751, 0.2733, 0.8008], ["O", 0.4822, 0.4593, 0.8115], ["Al", 0.9718, 0.0929, 0.7398], ["O", 0.5244, 0.9664, 0.7821], ["N", 0.9975, 0.0129, 0.9554], ["O", 0.0092, 0.8764, 0.8173], ["Al", 0.6873, 0.0088, 0.764], ["O", 0.3326, 0.0178, 0.8996], ["O", 0.1657, 0.3736, 0.8162], ["Al", 0.1911, 0.8454, 0.8955], ["Al", 0.7266, 0.5257, 0.8924], ["Ca", 0.7854, 0.4316, 0.6935], ["O", 0.0088, 0.9922, 0.7608], ["Ca", 0.6624, 0.6475, 0.6403], ["Al", 0.1923, 0.6648, 0.6293], ["Ca", 0.1228, 0.5871, 0.9186], ["O", 0.1951, 0.3403, 0.6127], ["Ca", 0.3427, 0.9901, 0.9456], ["O", 0.7024, 0.3941, 0.6108], ["N", 0.6102, 0.8101, 0.7532], ["Al", 0.6776, 0.1731, 0.9498], ["Ca", 0.8353, 0.311, 0.8905], ["N", 0.2247, 0.2123, 0.9073], ["N", 0.2652, 0.7099, 0.7494], ["Al", 0.593, 0.652, 0.8596], ["N", 0.0022, 0.025, 0.6135], ["O", 0.0199, 0.7248, 0.7733], ["O", 0.5063, 0.5261, 0.6091], ["N", 0.1579, 0.3283, 0.9607]]}, "structure_after_r2scan": {"lattice_angstrom": [[9.567, 5.524, 0.0], [-9.567, 5.524, 0.0], [0.0, 0.0, 48.758]], "sites_fractional": [["Ga", 0.0023, 0.5031, 0.5758], ["Ga", 0.1708, 0.8313, 0.5778], ["Ga", 0.0016, 0.0007, 0.5755], ["Ga", 0.1686, 0.3318, 0.5733], ["Ga", 0.3341, 0.6647, 0.5739], ["Ga", 0.3331, 0.1646, 0.579], ["Ga", 0.5051, 0.5007, 0.5731], ["Ga", 0.6684, 0.8337, 0.5769], ["Ga", 0.5032, 0.0042, 0.5768], ["Ga", 0.6704, 0.3414, 0.5739], ["Ga", 0.8372, 0.668, 0.575], ["Ga", 0.8339, 0.1699, 0.5747], ["N", 0.1684, 0.6661, 0.5623], ["N", 0.3349, 0.9999, 0.5632], ["N", 0.17, 0.1666, 0.562], ["N", 0.3352, 0.4999, 0.5611], ["N", 0.5019, 0.8347, 0.5639], ["N", 0.4974, 0.33, 0.5622], ["N", 0.6717, 0.671, 0.5622], ["N", 0.8322, 0.0001, 0.5621], ["N", 0.6673, 0.1702, 0.5625], ["N", 0.8405, 0.5044, 0.5611], ["N", 0.0056, 0.8345, 0.5629], ["N", 0.003, 0.3372, 0.5628], ["Ga", 0.1663, 0.6671, 0.5223], ["Ga", 0.3331, 0.0002, 0.5233], ["Ga", 0.1678, 0.166, 0.5224], ["Ga", 0.3334, 0.4999, 0.5215], ["Ga", 0.501, 0.8343, 0.5229], ["Ga", 0.4983, 0.3314, 0.5224], ["Ga", 0.6681, 0.6682, 0.5222], ["Ga", 0.8332, 0.9996, 0.5224], ["Ga", 0.6661, 0.1667, 0.5224], ["Ga", 0.8347, 0.501, 0.5217], ["Ga", 0.0015, 0.8337, 0.5229], ["Ga", 0.0003, 0.3343, 0.5223], ["N", 0.0, 0.5, 0.5091], ["N", 0.1667, 0.8333, 0.5091], ["N", 0.0, 0.0, 0.5091], ["N", 0.1667, 0.3333, 0.5091], ["N", 0.3333, 0.6667, 0.5091], ["N", 0.3333, 0.1667, 0.5091], ["N", 0.5, 0.5, 0.5091], ["N", 0.6667, 0.8333, 0.5091], ["N", 0.5, 0.0, 0.5091], ["N", 0.6667, 0.3333, 0.5091], ["N", 0.8333, 0.6667, 0.5091], ["N", 0.8333, 0.1667, 0.5091], ["Ga", 0.0, 0.5, 0.4689], ["Ga", 0.1667, 0.8333, 0.4689], ["Ga", 0.0, 0.0, 0.4689], ["Ga", 0.1667, 0.3333, 0.4689], ["Ga", 0.3333, 0.6667, 0.4689], ["Ga", 0.3333, 0.1667, 0.4689], ["Ga", 0.5, 0.5, 0.4689], ["Ga", 0.6667, 0.8333, 0.4689], ["Ga", 0.5, 0.0, 0.4689], ["Ga", 0.6667, 0.3333, 0.4689], ["Ga", 0.8333, 0.6667, 0.4689], ["Ga", 0.8333, 0.1667, 0.4689], ["N", 0.1667, 0.6667, 0.4558], ["N", 0.3333, 1.0, 0.4558], ["N", 0.1667, 0.1667, 0.4558], ["N", 0.3333, 0.5, 0.4558], ["N", 0.5, 0.8333, 0.4558], ["N", 0.5, 0.3333, 0.4558], ["N", 0.6667, 0.6667, 0.4558], ["N", 0.8333, 1.0, 0.4558], ["N", 0.6667, 0.1667, 0.4558], ["N", 0.8333, 0.5, 0.4558], ["N", 0.0, 0.8333, 0.4558], ["N", 1.0, 0.3333, 0.4558], ["Ga", 0.1667, 0.6667, 0.4156], ["Ga", 0.3333, 1.0, 0.4156], ["Ga", 0.1667, 0.1667, 0.4156], ["Ga", 0.3333, 0.5, 0.4156], ["Ga", 0.5, 0.8333, 0.4156], ["Ga", 0.5, 0.3333, 0.4156], ["Ga", 0.6667, 0.6667, 0.4156], ["Ga", 0.8333, 1.0, 0.4156], ["Ga", 0.6667, 0.1667, 0.4156], ["Ga", 0.8333, 0.5, 0.4156], ["Ga", 0.0, 0.8333, 0.4156], ["Ga", 1.0, 0.3333, 0.4156], ["N", 0.0, 0.5, 0.4025], ["N", 0.1667, 0.8333, 0.4025], ["N", 0.0, 0.0, 0.4025], ["N", 0.1667, 0.3333, 0.4025], ["N", 0.3333, 0.6667, 0.4025], ["N", 0.3333, 0.1667, 0.4025], ["N", 0.5, 0.5, 0.4025], ["N", 0.6667, 0.8333, 0.4025], ["N", 0.5, 0.0, 0.4025], ["N", 0.6667, 0.3333, 0.4025], ["N", 0.8333, 0.6667, 0.4025], ["N", 0.8333, 0.1667, 0.4025], ["Ga", 0.0, 0.5, 0.3624], ["Ga", 0.1667, 0.8333, 0.3624], ["Ga", 0.0, 0.0, 0.3624], ["Ga", 0.1667, 0.3333, 0.3624], ["Ga", 0.3333, 0.6667, 0.3624], ["Ga", 0.3333, 0.1667, 0.3624], ["Ga", 0.5, 0.5, 0.3624], ["Ga", 0.6667, 0.8333, 0.3624], ["Ga", 0.5, 0.0, 0.3624], ["Ga", 0.6667, 0.3333, 0.3624], ["Ga", 0.8333, 0.6667, 0.3624], ["Ga", 0.8333, 0.1667, 0.3624], ["N", 0.1667, 0.6667, 0.3493], ["N", 0.3333, 1.0, 0.3493], ["N", 0.1667, 0.1667, 0.3493], ["N", 0.3333, 0.5, 0.3493], ["N", 0.5, 0.8333, 0.3493], ["N", 0.5, 0.3333, 0.3493], ["N", 0.6667, 0.6667, 0.3493], ["N", 0.8333, 1.0, 0.3493], ["N", 0.6667, 0.1667, 0.3493], ["N", 0.8333, 0.5, 0.3493], ["N", 0.0, 0.8333, 0.3493], ["N", 1.0, 0.3333, 0.3493], ["H", 0.3333, 1.0, 0.3283], ["H", 0.1667, 0.1667, 0.3283], ["H", 0.3333, 0.5, 0.3283], ["H", 0.5, 0.8333, 0.3283], ["H", 0.6667, 0.6667, 0.3283], ["H", 0.6667, 0.1667, 0.3283], ["H", 0.8333, 0.5, 0.3283], ["H", 0.0, 0.8333, 0.3283], ["H", 1.0, 0.3333, 0.3283], ["Ga", 0.9927, 0.4948, 0.9997], ["Ga", 0.1641, 0.836, 0.0065], ["Ga", 0.9984, 0.0054, 0.9943], ["Ga", 0.1645, 0.3302, 0.9981], ["Ga", 0.3337, 0.6631, 0.0067], ["Ga", 0.3274, 0.1716, 0.9973], ["Ga", 0.4972, 0.4962, 0.0007], ["Ga", 0.6664, 0.8273, 0.9982], ["Ga", 0.5064, 0.0025, 0.0011], ["Ga", 0.6607, 0.3332, 0.9972], ["Ga", 0.8295, 0.6638, 0.9988], ["Ga", 0.8343, 0.1681, 0.0017], ["N", 0.164, 0.6647, 0.0119], ["N", 0.3356, 0.9999, 0.0124], ["N", 0.1602, 0.1639, 0.0134], ["N", 0.3303, 0.4965, 0.014], ["N", 0.5008, 0.8315, 0.0127], ["N", 0.4978, 0.3307, 0.0133], ["N", 0.6651, 0.6653, 0.0138], ["N", 0.8288, 0.9972, 0.0119], ["N", 0.6681, 0.1703, 0.0137], ["N", 0.831, 0.4982, 0.013], ["N", 0.9967, 0.8349, 0.0121], ["N", 0.9996, 0.3355, 0.0136], ["Ga", 0.1645, 0.6648, 0.0544], ["Ga", 0.3356, 0.0032, 0.0533], ["Ga", 0.1652, 0.1656, 0.0523], ["Ga", 0.3328, 0.4964, 0.0539], ["Ga", 0.503, 0.8351, 0.0537], ["Ga", 0.5002, 0.3325, 0.0527], ["Ga", 0.6664, 0.6665, 0.053], ["Ga", 0.8337, 0.9995, 0.0522], ["Ga", 0.6681, 0.1692, 0.0532], ["Ga", 0.8317, 0.4991, 0.0526], ["Ga", 0.9964, 0.8343, 0.0529], ["Ga", 0.0006, 0.3333, 0.0532], ["N", 0.0, 0.5, 0.0664], ["N", 0.1667, 0.8333, 0.0664], ["N", 0.0, 0.0, 0.0664], ["N", 0.1667, 0.3333, 0.0664], ["N", 0.3333, 0.6667, 0.0664], ["N", 0.3333, 0.1667, 0.0664], ["N", 0.5, 0.5, 0.0664], ["N", 0.6667, 0.8333, 0.0664], ["N", 0.5, 0.0, 0.0664], ["N", 0.6667, 0.3333, 0.0664], ["N", 0.8333, 0.6667, 0.0664], ["N", 0.8333, 0.1667, 0.0664], ["Ga", 0.0, 0.5, 0.1065], ["Ga", 0.1667, 0.8333, 0.1065], ["Ga", 0.0, 0.0, 0.1065], ["Ga", 0.1667, 0.3333, 0.1065], ["Ga", 0.3333, 0.6667, 0.1065], ["Ga", 0.3333, 0.1667, 0.1065], ["Ga", 0.5, 0.5, 0.1065], ["Ga", 0.6667, 0.8333, 0.1065], ["Ga", 0.5, 0.0, 0.1065], ["Ga", 0.6667, 0.3333, 0.1065], ["Ga", 0.8333, 0.6667, 0.1065], ["Ga", 0.8333, 0.1667, 0.1065], ["N", 0.1667, 0.6667, 0.1197], ["N", 0.3333, 1.0, 0.1197], ["N", 0.1667, 0.1667, 0.1197], ["N", 0.3333, 0.5, 0.1197], ["N", 0.5, 0.8333, 0.1197], ["N", 0.5, 0.3333, 0.1197], ["N", 0.6667, 0.6667, 0.1197], ["N", 0.8333, 1.0, 0.1197], ["N", 0.6667, 0.1667, 0.1197], ["N", 0.8333, 0.5, 0.1197], ["N", 0.0, 0.8333, 0.1197], ["N", 1.0, 0.3333, 0.1197], ["Ga", 0.1667, 0.6667, 0.1598], ["Ga", 0.3333, 1.0, 0.1598], ["Ga", 0.1667, 0.1667, 0.1598], ["Ga", 0.3333, 0.5, 0.1598], ["Ga", 0.5, 0.8333, 0.1598], ["Ga", 0.5, 0.3333, 0.1598], ["Ga", 0.6667, 0.6667, 0.1598], ["Ga", 0.8333, 1.0, 0.1598], ["Ga", 0.6667, 0.1667, 0.1598], ["Ga", 0.8333, 0.5, 0.1598], ["Ga", 0.0, 0.8333, 0.1598], ["Ga", 1.0, 0.3333, 0.1598], ["N", 0.0, 0.5, 0.1729], ["N", 0.1667, 0.8333, 0.1729], ["N", 0.0, 0.0, 0.1729], ["N", 0.1667, 0.3333, 0.1729], ["N", 0.3333, 0.6667, 0.1729], ["N", 0.3333, 0.1667, 0.1729], ["N", 0.5, 0.5, 0.1729], ["N", 0.6667, 0.8333, 0.1729], ["N", 0.5, 0.0, 0.1729], ["N", 0.6667, 0.3333, 0.1729], ["N", 0.8333, 0.6667, 0.1729], ["N", 0.8333, 0.1667, 0.1729], ["Ga", 0.0, 0.5, 0.2131], ["Ga", 0.1667, 0.8333, 0.2131], ["Ga", 0.0, 0.0, 0.2131], ["Ga", 0.1667, 0.3333, 0.2131], ["Ga", 0.3333, 0.6667, 0.2131], ["Ga", 0.3333, 0.1667, 0.2131], ["Ga", 0.5, 0.5, 0.2131], ["Ga", 0.6667, 0.8333, 0.2131], ["Ga", 0.5, 0.0, 0.2131], ["Ga", 0.6667, 0.3333, 0.2131], ["Ga", 0.8333, 0.6667, 0.2131], ["Ga", 0.8333, 0.1667, 0.2131], ["N", 0.1667, 0.6667, 0.2262], ["N", 0.3333, 1.0, 0.2262], ["N", 0.1667, 0.1667, 0.2262], ["N", 0.3333, 0.5, 0.2262], ["N", 0.5, 0.8333, 0.2262], ["N", 0.5, 0.3333, 0.2262], ["N", 0.6667, 0.6667, 0.2262], ["N", 0.8333, 1.0, 0.2262], ["N", 0.6667, 0.1667, 0.2262], ["N", 0.8333, 0.5, 0.2262], ["N", 0.0, 0.8333, 0.2262], ["N", 1.0, 0.3333, 0.2262], ["H", 0.3333, 1.0, 0.2471], ["H", 0.1667, 0.1667, 0.2471], ["H", 0.3333, 0.5, 0.2471], ["H", 0.5, 0.8333, 0.2471], ["H", 0.6667, 0.6667, 0.2471], ["H", 0.6667, 0.1667, 0.2471], ["H", 0.8333, 0.5, 0.2471], ["H", 0.0, 0.8333, 0.2471], ["H", 1.0, 0.3333, 0.2471], ["O", 0.7904, 0.0729, 0.7925], ["Ca", 0.3784, 0.7621, 0.8491], ["O", 0.831, 0.6244, 0.6641], ["Al", 0.1874, 0.0753, 0.8832], ["Al", 0.7552, 0.1313, 0.7069], ["O", 0.4972, 0.5069, 0.9638], ["Ca", 0.014, 0.7043, 0.8494], ["O", 0.363, 0.0357, 0.7187], ["N", 0.2152, 0.1579, 0.8487], ["N", 0.7241, 0.6049, 0.8588], ["Ca", 0.7877, 0.9927, 0.936], ["Al", 0.3409, 0.4891, 0.6233], ["O", 0.8406, 0.6623, 0.6129], ["O", 0.4971, 0.0178, 0.615], ["Ca", 0.3198, 0.2968, 0.6847], ["Al", 0.6463, 0.8198, 0.7153], ["Ca", 0.1683, 0.3289, 0.8749], ["N", 0.4932, 0.7575, 0.6916], ["Ca", 0.8227, 0.7582, 0.7532], ["O", 0.836, 0.1882, 0.9624], ["Ca", 0.9557, 0.3063, 0.6493], ["O", 0.6038, 0.34, 0.8828], ["O", 0.1664, 0.7936, 0.9323], ["Ca", 0.6792, 0.0297, 0.833], ["Ca", 0.432, 0.3394, 0.8475], ["Ca", 0.7146, 0.395, 0.8368], ["Al", 0.4659, 0.106, 0.6898], ["N", 0.014, 0.7276, 0.7163], ["Ca", 0.1504, 0.9736, 0.7357], ["O", 0.0068, 0.5232, 0.6162], ["Ca", 0.0081, 0.8386, 0.6368], ["Ca", 0.4886, 0.1556, 0.7558], ["Ca", 0.2755, 0.8004, 0.7021], ["O", 0.3057, 0.6231, 0.6123], ["Ca", 0.5691, 0.9246, 0.6542], ["Al", 0.0981, 0.8603, 0.7973], ["O", 0.4791, 0.991, 0.8479], ["Al", 0.6503, 0.6399, 0.9496], ["O", 0.8072, 0.379, 0.6536], ["O", 0.2251, 0.0191, 0.782], ["O", 0.3835, 0.4948, 0.6579], ["Al", 0.412, 0.7886, 0.7703], ["Ca", 0.5876, 0.2318, 0.6395], ["O", 0.9795, 0.9076, 0.6787], ["Al", 0.0007, 0.3313, 0.9484], ["O", 0.624, 0.1061, 0.6836], ["O", 0.536, 0.0161, 0.9638], ["Ca", 0.922, 0.3038, 0.8063], ["N", 0.19, 0.8166, 0.617], ["O", 0.259, 0.4564, 0.7074], ["O", 0.6845, 0.8529, 0.6162], ["O", 0.0897, 0.1601, 0.7123], ["O", 0.8023, 0.2534, 0.8479], ["O", 0.9183, 0.5188, 0.8165], ["Ca", 0.8732, 0.8677, 0.8563], ["Al", 0.331, 0.5095, 0.82], ["O", 0.1881, 0.801, 0.8184], ["Ca", 0.4051, 0.5431, 0.7456], ["N", 0.3844, 0.6765, 0.8017], ["Al", 0.839, 0.5124, 0.6298], ["Al", 0.3433, 0.5943, 0.6805], ["O", 0.6878, 0.1263, 0.9159], ["Ca", 0.3782, 0.0356, 0.8152], ["N", 0.3881, 0.5269, 0.8574], ["Al", 0.154, 0.1727, 0.9451], ["O", 0.1887, 0.7067, 0.8798], ["O", 0.0174, 0.3624, 0.9127], ["N", 0.7039, 0.1616, 0.7423], ["Al", 0.8691, 0.5541, 0.7846], ["O", 0.4679, 0.3711, 0.7521], ["Al", 0.8228, 0.4946, 0.9475], ["N", 0.9298, 0.4732, 0.7601], ["O", 0.368, 0.9832, 0.6635], ["N", 0.8115, 0.001, 0.7128], ["O", 0.9797, 0.4824, 0.9601], ["O", 0.7147, 0.5637, 0.7837], ["Ca", 0.4389, 0.3438, 0.9303], ["O", 0.0168, 0.2669, 0.7507], ["Al", 0.8817, 0.3144, 0.7425], ["O", 0.6596, 0.7998, 0.9601], ["O", 0.5153, 0.2796, 0.6822], ["Ca", 0.1053, 0.1191, 0.8051], ["Al", 0.0866, 0.3249, 0.715], ["Ca", 0.9771, 0.8236, 0.9331], ["Al", 0.1591, 0.1647, 0.6268], ["Al", 0.8903, 0.741, 0.6936], ["N", 0.3121, 0.1412, 0.6187], ["N", 0.6693, 0.329, 0.9579], ["O", 0.8291, 0.0454, 0.6587], ["N", 0.922, 0.3126, 0.7037], ["O", 0.1127, 0.1902, 0.6606], ["N", 0.6418, 0.8221, 0.85], ["Ca", 0.531, 0.1096, 0.884], ["Al", 0.3306, 0.9868, 0.6281], ["O", 0.7335, 0.7147, 0.7108], ["N", 0.046, 0.8795, 0.8857], ["N", 0.3064, 0.1631, 0.9603], ["N", 0.8139, 0.6447, 0.9608], ["O", 0.8343, 0.1646, 0.6121], ["Ca", 0.6194, 0.7267, 0.8037], ["Al", 0.5412, 0.4122, 0.7845], ["Ca", 0.1515, 0.603, 0.7952], ["O", 0.6256, 0.5863, 0.9147], ["O", 0.8492, 0.5225, 0.9111], ["O", 0.2155, 0.6271, 0.6639], ["Al", 0.9596, 0.054, 0.6824], ["Al", 0.8402, 0.0166, 0.6237], ["Al", 0.0591, 0.6492, 0.7442], ["O", 0.5455, 0.2782, 0.804], ["O", 0.4511, 0.4662, 0.8056], ["Al", 0.95, 0.0862, 0.7392], ["O", 0.4943, 0.9714, 0.7801], ["N", 0.987, 0.0114, 0.9561], ["O", 0.9751, 0.8738, 0.8173], ["Al", 0.6634, 0.0112, 0.7659], ["O", 0.3209, 0.0208, 0.8985], ["O", 0.1482, 0.3924, 0.8154], ["Al", 0.184, 0.8453, 0.8965], ["Al", 0.7074, 0.5231, 0.8921], ["Ca", 0.7715, 0.4262, 0.6936], ["O", 0.9796, 0.9804, 0.7598], ["Ca", 0.653, 0.6494, 0.6411], ["Al", 0.1802, 0.6553, 0.6293], ["Ca", 0.148, 0.5924, 0.9201], ["O", 0.1921, 0.3324, 0.6123], ["Ca", 0.3436, 0.9988, 0.9445], ["O", 0.6914, 0.3917, 0.6096], ["N", 0.5909, 0.8116, 0.7543], ["Al", 0.6727, 0.172, 0.9496], ["Ca", 0.8292, 0.3205, 0.8913], ["N", 0.2025, 0.2062, 0.9085], ["N", 0.2461, 0.7045, 0.7498], ["Al", 0.5789, 0.6469, 0.8626], ["N", 0.9978, 0.0161, 0.6136], ["O", 0.0028, 0.7255, 0.7735], ["O", 0.4985, 0.5222, 0.6099], ["N", 0.1524, 0.3324, 0.9606]]}, "definitions": "The barrier for holes is the channel's valence edge less the insulator's, and that for electrons is the insulator's conduction edge less the channel's. By our own rule, the glass's valence edge passes over one filled level for every 20 anions, which in oxides usually puts it 0.2 to 0.7 eV under the highest, and with nitrogen can put it further. Its conduction edge passes over up to as many empty levels that are spread over fewer than ten atoms.", "run_times": ["r²SCAN and HSE06 on the channel's crystal (4 atoms): 11 s on 16 vCPUs (Intel Xeon).", "melt, quench and vibrations of the glass with PET-MAD, 6 runs (121 atoms): 930 to 2,177 s each on 4 vCPUs (AMD EPYC, Intel Xeon).", "r²SCAN relaxation of the glass in the DFT code, 6 runs (121 atoms): 100 to 358 s each on 16 vCPUs (AMD EPYC, Intel Xeon).", "levels of the glass in the DFT code, once with HSE06 and twice with dielectric-dependent PBE0, 6 runs (121 atoms): 218 to 533 s each on 16 vCPUs (AMD EPYC, Intel Xeon).", "melt and quench of the insulator on the channel with PET-MAD, 10 runs (305 atoms): 1,135 to 1,772 s each on 16 vCPUs (AMD EPYC, Intel Xeon).", "r²SCAN relaxation of the stack in the DFT code, 10 runs (395 atoms): 508 to 1,589 s each on 16 vCPUs (AMD EPYC, Intel Xeon)."]}